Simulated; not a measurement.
{"formula": "AgBiP2Se6", "space_group": "R-3", "property": "shifts of the vibrations at Γ with pressure", "method": {"name": "harmonic modes at Γ, from force constants by displacements in r²SCAN+rVV10, in cells with 2% less and more volume, with the shape and atoms relaxed", "program": "The DFT code, with our own scripts for the modes and their slopes", "known_error": "In our tests on 14 insulators without moments, half of 62 measured slopes, all under 10 cm⁻¹ per GPa, were met within 0.4, and nine in ten within 1.1."}, "notes": ["A Grüneisen parameter is −d ln ν/d ln V, and a slope is that times the frequency over the bulk modulus, both at zero pressure and 0 K.", "Under 50 cm⁻¹ neither a Grüneisen parameter nor a slope counts as a value, since a small error in the forces can change them much.", "In our tests, two codes' Grüneisen parameters differed by up to 0.15 for lines above 170 cm⁻¹, and mostly by up to 0.4 for those from 90 to 150, and none under 90 was compared. For a line near 90 cm⁻¹ that pressure softens fast, they were −5.9 and −4.4.", "Polar modes are taken at their transverse frequencies.", "The vibrations are calculated without spin–orbit coupling, which can shift them with such heavy atoms.", "The remaining notes are on the crystal's structure and ground state.", "r²SCAN+rVV10 puts Cu's and Ag's filled d levels too high, so such a compound's gap is typically 0.6 to 1.1 eV too narrow, and can close.", "With spin–orbit coupling a gap in r²SCAN+rVV10 is usually too narrow, so it needn't be nearer the real one than the gap without."], "caution": "Some of these results are doubtful; see the notes after them.", "values": {"highest_mode_slope_cm-1_per_GPa": 2.8, "highest_mode_gruneisen_parameter": 0.14, "least_gruneisen_parameter_of_modes_from_50_cm-1": 0.07, "modes": [{"frequency_cm-1": 19, "symmetry": "Au", "allowed_in": "infrared", "gruneisen_parameter": null, "slope_cm-1_per_GPa": null, "kinetic_energy_and_motion": "Ag 48%, Se 32%, Bi 19%"}, {"frequency_cm-1": 22, "symmetry": "Eg", "allowed_in": "Raman", "gruneisen_parameter": null, "slope_cm-1_per_GPa": null, "kinetic_energy_and_motion": "Se 46%, Bi 27%, Ag 21%"}, {"frequency_cm-1": 24, "symmetry": "Ag", "allowed_in": "Raman", "gruneisen_parameter": null, "slope_cm-1_per_GPa": null, "kinetic_energy_and_motion": "Ag 61%, Se 26%"}, {"frequency_cm-1": 36, "symmetry": "Ag", "allowed_in": "Raman", "gruneisen_parameter": null, "slope_cm-1_per_GPa": null, "kinetic_energy_and_motion": "Se 47%, Bi 41%"}, {"frequency_cm-1": 38, "symmetry": "Eu", "allowed_in": "infrared", "gruneisen_parameter": null, "slope_cm-1_per_GPa": null, "kinetic_energy_and_motion": "Ag 55%, Se 38%"}, {"frequency_cm-1": 41, "symmetry": "Eg", "allowed_in": "Raman", "gruneisen_parameter": null, "slope_cm-1_per_GPa": null, "kinetic_energy_and_motion": "Ag 56%, Se 32%"}, {"frequency_cm-1": 64, "symmetry": "Eu", "allowed_in": "infrared", "gruneisen_parameter": 0.8, "slope_cm-1_per_GPa": 2.2, "kinetic_energy_and_motion": "Se 69%, Ag 19%"}, {"frequency_cm-1": 69, "symmetry": "Eg", "allowed_in": "Raman", "gruneisen_parameter": 1.1, "slope_cm-1_per_GPa": 3.4, "kinetic_energy_and_motion": "Se 72%"}, {"frequency_cm-1": 74, "symmetry": "Au", "allowed_in": "infrared", "gruneisen_parameter": 1.0, "slope_cm-1_per_GPa": 3.3, "kinetic_energy_and_motion": "Se 56%, Ag 35%; stretches Ag–Se"}, {"frequency_cm-1": 81, "symmetry": "Ag", "allowed_in": "Raman", "gruneisen_parameter": 1.7, "slope_cm-1_per_GPa": 5.8, "kinetic_energy_and_motion": "Se 68%, Ag 26%; stretches Ag–Se"}, {"frequency_cm-1": 85, "symmetry": "Eu", "allowed_in": "infrared", "gruneisen_parameter": 0.6, "slope_cm-1_per_GPa": 2.1, "kinetic_energy_and_motion": "Bi 51%, Se 43%"}, {"frequency_cm-1": 91, "symmetry": "Au", "allowed_in": "infrared", "gruneisen_parameter": 0.2, "slope_cm-1_per_GPa": 0.9, "kinetic_energy_and_motion": "Se 50%, Bi 31%, P 19%"}, {"frequency_cm-1": 91, "symmetry": "Eg", "allowed_in": "Raman", "gruneisen_parameter": 1.1, "slope_cm-1_per_GPa": 4.4, "kinetic_energy_and_motion": "Se 55%, Bi 39%"}, {"frequency_cm-1": 101, "symmetry": "Ag", "allowed_in": "Raman", "gruneisen_parameter": 1.0, "slope_cm-1_per_GPa": 4.4, "kinetic_energy_and_motion": "Se 51%, Bi 24%, P 24%"}, {"frequency_cm-1": 111, "symmetry": "Au", "allowed_in": "infrared", "gruneisen_parameter": 1.3, "slope_cm-1_per_GPa": 6.3, "kinetic_energy_and_motion": "Se 86%; bends P₂Se₆ groups"}, {"frequency_cm-1": 112, "symmetry": "Ag", "allowed_in": "Raman", "gruneisen_parameter": 1.4, "slope_cm-1_per_GPa": 6.6, "kinetic_energy_and_motion": "Se 88%; bends P₂Se₆ groups"}, {"frequency_cm-1": 112, "symmetry": "Eu", "allowed_in": "infrared", "gruneisen_parameter": 0.3, "slope_cm-1_per_GPa": 1.6, "kinetic_energy_and_motion": "Se 93%; bends P₂Se₆ groups"}, {"frequency_cm-1": 115, "symmetry": "Eg", "allowed_in": "Raman", "gruneisen_parameter": 0.6, "slope_cm-1_per_GPa": 2.9, "kinetic_energy_and_motion": "Se 92%; bends P₂Se₆ groups"}, {"frequency_cm-1": 119, "symmetry": "Eu", "allowed_in": "infrared", "gruneisen_parameter": 0.7, "slope_cm-1_per_GPa": 3.4, "kinetic_energy_and_motion": "Se 83%; bends P₂Se₆ groups"}, {"frequency_cm-1": 120, "symmetry": "Eg", "allowed_in": "Raman", "gruneisen_parameter": 0.7, "slope_cm-1_per_GPa": 3.8, "kinetic_energy_and_motion": "Se 84%; bends P₂Se₆ groups"}, {"frequency_cm-1": 139, "symmetry": "Au", "allowed_in": "infrared", "gruneisen_parameter": 0.4, "slope_cm-1_per_GPa": 2.6, "kinetic_energy_and_motion": "Se 98%; bends P₂Se₆ groups"}, {"frequency_cm-1": 143, "symmetry": "Ag", "allowed_in": "Raman", "gruneisen_parameter": 0.8, "slope_cm-1_per_GPa": 4.8, "kinetic_energy_and_motion": "Se 99%; bends P₂Se₆ groups"}, {"frequency_cm-1": 145, "symmetry": "Eg", "allowed_in": "Raman", "gruneisen_parameter": 0.5, "slope_cm-1_per_GPa": 3.1, "kinetic_energy_and_motion": "Se 92%; bends P₂Se₆ groups"}, {"frequency_cm-1": 146, "symmetry": "Eu", "allowed_in": "infrared", "gruneisen_parameter": 0.6, "slope_cm-1_per_GPa": 3.8, "kinetic_energy_and_motion": "Se 93%; bends P₂Se₆ groups"}, {"frequency_cm-1": 158, "symmetry": "Eg", "allowed_in": "Raman", "gruneisen_parameter": 0.2, "slope_cm-1_per_GPa": 1.6, "kinetic_energy_and_motion": "Se 93%; bends P₂Se₆ groups"}, {"frequency_cm-1": 160, "symmetry": "Eu", "allowed_in": "infrared", "gruneisen_parameter": 0.3, "slope_cm-1_per_GPa": 2.4, "kinetic_energy_and_motion": "Se 93%; bends P₂Se₆ groups"}, {"frequency_cm-1": 182, "symmetry": "Au", "allowed_in": "infrared", "gruneisen_parameter": 0.22, "slope_cm-1_per_GPa": 1.7, "kinetic_energy_and_motion": "Se 80%; bends P₂Se₆ groups"}, {"frequency_cm-1": 182, "symmetry": "Ag", "allowed_in": "Raman", "gruneisen_parameter": 0.17, "slope_cm-1_per_GPa": 1.3, "kinetic_energy_and_motion": "Se 79%; bends P₂Se₆ groups"}, {"frequency_cm-1": 212, "symmetry": "Ag", "allowed_in": "Raman", "gruneisen_parameter": 0.16, "slope_cm-1_per_GPa": 1.5, "kinetic_energy_and_motion": "Se 96%; stretches P–P"}, {"frequency_cm-1": 214, "symmetry": "Au", "allowed_in": "infrared", "gruneisen_parameter": 0.21, "slope_cm-1_per_GPa": 1.9, "kinetic_energy_and_motion": "Se 96%; stretches P–P"}, {"frequency_cm-1": 297, "symmetry": "Ag", "allowed_in": "Raman", "gruneisen_parameter": 0.07, "slope_cm-1_per_GPa": 0.9, "kinetic_energy_and_motion": "P 57%, Se 41%; stretches P–Se symmetrically"}, {"frequency_cm-1": 298, "symmetry": "Au", "allowed_in": "infrared", "gruneisen_parameter": 0.12, "slope_cm-1_per_GPa": 1.5, "kinetic_energy_and_motion": "P 57%, Se 41%; stretches P–Se symmetrically"}, {"frequency_cm-1": 426, "symmetry": "Eg", "allowed_in": "Raman", "gruneisen_parameter": 0.14, "slope_cm-1_per_GPa": 2.5, "kinetic_energy_and_motion": "P 83%, Se 17%; stretches P–Se antisymmetrically"}, {"frequency_cm-1": 426, "symmetry": "Eu", "allowed_in": "infrared", "gruneisen_parameter": 0.14, "slope_cm-1_per_GPa": 2.5, "kinetic_energy_and_motion": "P 83%, Se 17%; stretches P–Se antisymmetrically"}, {"frequency_cm-1": 437, "symmetry": "Eg", "allowed_in": "Raman", "gruneisen_parameter": 0.13, "slope_cm-1_per_GPa": 2.5, "kinetic_energy_and_motion": "P 83%, Se 17%; stretches P–Se antisymmetrically"}, {"frequency_cm-1": 438, "symmetry": "Eu", "allowed_in": "infrared", "gruneisen_parameter": 0.15, "slope_cm-1_per_GPa": 2.8, "kinetic_energy_and_motion": "P 84%, Se 16%; stretches P–Se antisymmetrically"}, {"frequency_cm-1": 453, "symmetry": "Ag", "allowed_in": "Raman", "gruneisen_parameter": 0.12, "slope_cm-1_per_GPa": 2.3, "kinetic_energy_and_motion": "P 94%; stretches P–Se symmetrically"}, {"frequency_cm-1": 454, "symmetry": "Au", "allowed_in": "infrared", "gruneisen_parameter": 0.14, "slope_cm-1_per_GPa": 2.8, "kinetic_energy_and_motion": "P 94%; stretches P–Se symmetrically"}], "bulk_modulus_GPa": 23, "percent_change_of_axes_for_1_percent_of_volume": {"a": 0.15, "c": 0.71}}, "structure": {"cell": {"a": 6.665, "c": 40.044}, "sites": [["Ag", "6c", 0, 0, 0.0932], ["Bi", "6c", 0, 0, 0.4125], ["P", "6c", 0, 0, 0.2223], ["P", "6c", 0, 0, 0.2789], ["Se", "18f", 0.0009, 0.3746, 0.6274], ["Se", "18f", 0.0113, 0.6475, 0.8716]], "relaxed_in": "r²SCAN+rVV10", "starting_structure": "a measured one from the Crystallography Open Database"}, "measured": ["The measured highest Raman-active phonon that isn't an LO mode is 461 cm⁻¹, at room temperature, by Raman spectroscopy, on a thin flake (Ummah et al., Advanced Science, 2025).", "A measured frequency includes anharmonicity, which a harmonic one leaves out, and a mode that the measurement doesn't see can lie higher."], "ground_state": {"method": "r²SCAN+rVV10", "program": "dft", "energy_above_hull_meV_per_atom": 0, "magnetic_order": "none"}, "notes_on_the_results": {"notes": ["The lowest frequency is too near zero to tell whether the crystal would distort, since for such a vibration a real one under 20 cm⁻¹ can't be told from an imaginary one.", "A separate calculation of its harmonic spectrum, by frozen waves, found no imaginary mode at its own wavevectors.", "The remaining notes are on the crystal's structure and ground state.", "The ground state's band edges weren't searched for again with spin–orbit coupling, so its gap with that may be too wide."]}, "run_times": {"this_property": ["r²SCAN+rVV10 relaxation in a fixed cell, 5 runs (20 atoms, 98 k-points): from 10 s (1 step) to 92 s (6 steps) on 16 vCPUs, summing to 3.3 min.", "r²SCAN+rVV10 finite-difference Γ-point phonons with their ground state, 3 runs (20 atoms, 32 k-points): 2.0 to 5.7 min each on 16 vCPUs, summing to 9.8 min.", "Together these used 3.5 vCPU-hours."]}}